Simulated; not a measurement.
{"material": "amorphous Nd₀.₆Si₀.₄O₁.₇ on 4H-SiC", "family": "amorphous insulators on GaN and silicon carbide", "design": {"channel": "4H-SiC", "host": "Nd", "guest": "Si", "share": 0.4, "nitrogen": 0}, "what": "one cell of amorphous Nd₀.₆Si₀.₄O₁.₇", "formula": "Nd22O63Si15", "method": "Quenched from the melt with the learned potential PET-MAD, which also gave the vibrations, and relaxed with its cell in r²SCAN (our DFT code). The gap with vibrations is from one snapshot, so its difference from the gap at rest is noisy. A gap is at Γ. It passes over one filled level for every 20 anions, and up to as many empty ones that are spread over fewer than ten atoms. The optical permittivity is from r²SCAN in VASP.", "check_against_measurements": {"summary": "Barriers for holes were compared with 18 photoemission values from three groups, mostly of simple oxides on GaN. A change of insulator within one group's values was 0.63 eV off, against 1.03 eV for predicting no change, but among the metal oxides alone it was hardly better than predicting no change. Barriers for electrons failed the same check (1.6 eV off, no better than no change), and oxynitrides, the interface's own dipole and the other properties are unchecked.", "properties": {"barrier for holes": {"bar": "missed, with an error in a change of 0.63 eV, where 0.5 was allowed and predicting no change gives 1.03", "least_change_taken_as_resolved": "0.65 eV"}}, "failed": {"barrier for electrons": "an error in a change of 1.63 eV, against a bar of 0.50 and 1.60 for predicting no change"}}, "known_limit": "Against 12 measured cases on GaN and SiC, ten of this method's conduction edges were within about 0.8 eV, as often high as low. MgO's was about 3 eV too low, and that of an oxide of Al and Ti 1.5 eV too high. So a change in the barrier for electrons between insulators was no better than predicting none. Where our DFT code holds a lanthanide's 4f shell in the core, it uses pslibrary's PAW files with an added f projector. That projector was set by agreement with VASP, so a repeat in VASP isn't wholly independent.", "caveats": ["The learned potential treated Nd as La. DFT has Nd with its 4f shell in the core, so the edges leave out any 4f levels.", "By our own rule, a cell is partly crystallised if its cations' strongest Bragg peak is over half a perfect crystal's. Glassy ones have 0.15 to 0.4 of it, and some lie between.", "The hybrid's gaps of these glasses can miss those of real films by about 2 eV either way. Silica's is 9.9 eV against a measured 8.9 (Afanas'ev and Stesmans, 2000), and MgO's barriers on GaN are 2.3 eV for holes and 0.1 for electrons, against a measured 1.2 and 2.8 (Supardan and colleagues, 2019)."], "quench_ps": 13.8, "partly_crystallised": false, "density_g_cm3": 5.054, "optical_permittivity_zz": 3.261, "gap_ev": {"r2scan": 4.287, "hse06": 5.316, "dielectric_dependent_pbe0": 6.577, "dielectric_dependent_pbe0_with_vibrations": 6.249}, "cations": {"Nd": {"anions_around": 6.909, "median_bond_angstrom": 2.426}, "Si": {"anions_around": 4.0, "median_bond_angstrom": 1.631}}, "largest_force_left_ev_angstrom": 0.025, "structure_from_learned_potential": {"lattice_angstrom": [[11.598, 0.0, 0.0], [0.0, 11.598, 0.0], [0.0, 0.0, 11.598]], "sites_fractional": [["O", 0.7839, 0.8079, 0.7746], ["Nd", 0.9366, 0.5868, 0.549], ["Nd", 0.5379, 0.7994, 0.2978], ["Nd", 0.6909, 0.62, 0.0932], ["O", 0.0639, 0.717, 0.9133], ["O", 0.1304, 0.6736, 0.493], ["O", 0.339, 0.7446, 0.2155], ["Nd", 0.6233, 0.1177, 0.9071], ["Nd", 0.1309, 0.2818, 0.1762], ["Si", 0.524, 0.0242, 0.6688], ["O", 0.5258, 0.2238, 0.3159], ["O", 0.7624, 0.243, 0.0121], ["Nd", 0.8707, 0.9804, 0.6849], ["Si", 0.1608, 0.9945, 0.0381], ["O", 0.6139, 0.3888, 0.4946], ["O", 0.3113, 0.4292, 0.7725], ["O", 0.2362, 0.7256, 0.7644], ["O", 0.5927, 0.6679, 0.8954], ["Nd", 0.2131, 0.2713, 0.8486], ["O", 0.7404, 0.5649, 0.5963], ["Si", 0.9111, 0.5015, 0.2367], ["Nd", 0.3507, 0.0926, 0.397], ["O", 0.1023, 0.4471, 0.5117], ["O", 0.5782, 0.1081, 0.119], ["O", 0.0519, 0.8449, 0.7051], ["Si", 0.6591, 0.4532, 0.61], ["O", 0.1375, 0.0909, 0.7648], ["Si", 0.7429, 0.3688, 0.0686], ["O", 0.2328, 0.0322, 0.5694], ["Nd", 0.6249, 0.7251, 0.6761], ["O", 0.5936, 0.6134, 0.2721], ["O", 0.5535, 0.5078, 0.6845], ["Si", 0.7738, 0.8573, 0.4425], ["O", 0.0795, 0.2481, 0.3912], ["O", 0.6247, 0.8932, 0.9077], ["O", 0.177, 0.1316, 0.0186], ["O", 0.0135, 0.0607, 0.5625], ["Nd", 0.5007, 0.4635, 0.3425], ["O", 0.7285, 0.3396, 0.6682], ["O", 0.4918, 0.1022, 0.5543], ["O", 0.9978, 0.9464, 0.3255], ["Si", 0.0624, 0.3148, 0.5107], ["Si", 0.8699, 0.313, 0.6906], ["O", 0.971, 0.1754, 0.1671], ["O", 0.2963, 0.1906, 0.242], ["O", 0.3508, 0.5406, 0.4486], ["Nd", 0.0917, 0.8661, 0.4796], ["O", 0.8027, 0.7882, 0.0117], ["O", 0.4153, 0.8132, 0.9012], ["Nd", 0.9452, 0.149, 0.9735], ["O", 0.2901, 0.3592, 0.0173], ["O", 0.7229, 0.1312, 0.3087], ["Si", 0.2441, 0.8409, 0.2488], ["O", 0.5555, 0.7798, 0.0906], ["O", 0.9236, 0.3035, 0.5536], ["O", 0.4496, 0.0676, 0.78], ["O", 0.3342, 0.4547, 0.2083], ["O", 0.6536, 0.7981, 0.4891], ["O", 0.8997, 0.6097, 0.1448], ["Nd", 0.189, 0.5768, 0.3241], ["O", 0.6589, 0.059, 0.6934], ["O", 0.2775, 0.9015, 0.3692], ["O", 0.7652, 0.8451, 0.302], ["O", 0.052, 0.331, 0.9499], ["O", 0.8777, 0.189, 0.7513], ["Nd", 0.9355, 0.824, 0.1759], ["Si", 0.0928, 0.7315, 0.7764], ["Nd", 0.4404, 0.2602, 0.1188], ["Si", 0.5393, 0.7864, 0.9526], ["O", 0.1751, 0.5535, 0.07], ["Nd", 0.922, 0.1163, 0.3491], ["Si", 0.1286, 0.1064, 0.627], ["O", 0.1245, 0.7666, 0.2559], ["Nd", 0.9787, 0.5158, 0.9229], ["O", 0.8225, 0.4008, 0.184], ["Nd", 0.2974, 0.9278, 0.7562], ["O", 0.7786, 0.4685, 0.9736], ["O", 0.6095, 0.402, 0.1064], ["Nd", 0.2568, 0.7329, 0.9983], ["O", 0.0524, 0.6075, 0.7237], ["O", 0.3905, 0.5651, 0.0097], ["Nd", 0.6627, 0.1833, 0.5049], ["O", 0.8805, 0.5433, 0.3644], ["O", 0.818, 0.9949, 0.896], ["O", 0.5267, 0.003, 0.3156], ["O", 0.9272, 0.4235, 0.7459], ["O", 0.2349, 0.938, 0.1471], ["O", 0.1418, 0.2478, 0.61], ["Si", 0.296, 0.4866, 0.0759], ["O", 0.2131, 0.9238, 0.931], ["O", 0.7824, 0.9927, 0.4911], ["O", 0.0258, 0.9639, 0.053], ["Nd", 0.489, 0.4565, 0.8686], ["Si", 0.7662, 0.8642, 0.9032], ["Nd", 0.2505, 0.5538, 0.6262], ["O", 0.498, 0.2657, 0.9211], ["O", 0.4921, 0.8885, 0.6542], ["O", 0.0424, 0.4537, 0.239], ["O", 0.8847, 0.7954, 0.5071], ["Si", 0.5962, 0.1104, 0.2576]]}, "structure_after_r2scan": {"lattice_angstrom": [[11.442, -0.14, -0.231], [-0.14, 11.555, 0.212], [-0.231, 0.212, 11.448]], "sites_fractional": [["O", 0.7773, 0.8199, 0.7808], ["Nd", 0.932, 0.5776, 0.5331], ["Nd", 0.5468, 0.7949, 0.2953], ["Nd", 0.6881, 0.6178, 0.0939], ["O", 0.0879, 0.7055, 0.9031], ["O", 0.1167, 0.6719, 0.4715], ["O", 0.342, 0.7494, 0.2309], ["Nd", 0.6082, 0.1239, 0.9105], ["Nd", 0.1229, 0.2863, 0.1745], ["Si", 0.5377, 0.0167, 0.6654], ["O", 0.528, 0.2245, 0.318], ["O", 0.7601, 0.257, 0.9791], ["Nd", 0.8761, 0.9887, 0.694], ["Si", 0.1573, 0.9953, 0.0387], ["O", 0.6016, 0.383, 0.5152], ["O", 0.2935, 0.4414, 0.7736], ["O", 0.2341, 0.7428, 0.7209], ["O", 0.5842, 0.6773, 0.8917], ["Nd", 0.2162, 0.2713, 0.8531], ["O", 0.7445, 0.5597, 0.6053], ["Si", 0.8946, 0.4873, 0.2472], ["Nd", 0.3534, 0.0797, 0.3922], ["O", 0.0996, 0.4477, 0.5021], ["O", 0.5818, 0.1239, 0.1182], ["O", 0.0401, 0.8547, 0.7079], ["Si", 0.6651, 0.4446, 0.6274], ["O", 0.1659, 0.093, 0.7631], ["Si", 0.7455, 0.3814, 0.0359], ["O", 0.2425, 0.0308, 0.5668], ["Nd", 0.6331, 0.7158, 0.6831], ["O", 0.5939, 0.605, 0.272], ["O", 0.5685, 0.4945, 0.7108], ["Si", 0.7758, 0.8513, 0.4445], ["O", 0.0779, 0.2479, 0.3833], ["O", 0.6192, 0.9043, 0.9168], ["O", 0.1694, 0.1345, 0.0185], ["O", 0.0211, 0.0601, 0.5641], ["Nd", 0.4939, 0.4684, 0.3615], ["O", 0.7436, 0.3286, 0.6737], ["O", 0.5009, 0.0892, 0.5432], ["O", 0.0043, 0.9413, 0.3309], ["Si", 0.0637, 0.3127, 0.5025], ["Si", 0.8873, 0.3031, 0.6862], ["O", 0.9618, 0.1758, 0.1713], ["O", 0.2908, 0.1943, 0.242], ["O", 0.3491, 0.5508, 0.4532], ["Nd", 0.09, 0.8646, 0.4942], ["O", 0.7996, 0.7908, 0.0185], ["O", 0.4047, 0.8202, 0.9125], ["Nd", 0.9416, 0.1507, 0.9786], ["O", 0.2874, 0.3699, 0.0219], ["O", 0.7241, 0.1301, 0.3218], ["Si", 0.2409, 0.8421, 0.2534], ["O", 0.5577, 0.7746, 0.094], ["O", 0.9255, 0.2862, 0.5467], ["O", 0.4622, 0.0644, 0.7713], ["O", 0.344, 0.4514, 0.2166], ["O", 0.6531, 0.7899, 0.4877], ["O", 0.876, 0.6191, 0.1893], ["Nd", 0.1849, 0.5771, 0.3159], ["O", 0.6717, 0.0669, 0.6909], ["O", 0.2628, 0.8969, 0.3787], ["O", 0.7599, 0.854, 0.3008], ["O", 0.0536, 0.331, 0.955], ["O", 0.9069, 0.1834, 0.7579], ["Nd", 0.9291, 0.8234, 0.1855], ["Si", 0.0965, 0.7369, 0.7637], ["Nd", 0.4331, 0.2632, 0.1235], ["Si", 0.5346, 0.7905, 0.9545], ["O", 0.178, 0.5582, 0.0912], ["Nd", 0.9252, 0.1079, 0.3554], ["Si", 0.1432, 0.1077, 0.6236], ["O", 0.1243, 0.7614, 0.2265], ["Nd", 0.9921, 0.512, 0.8998], ["O", 0.807, 0.4007, 0.1669], ["Nd", 0.3047, 0.9339, 0.7645], ["O", 0.8008, 0.4898, 0.9577], ["O", 0.6069, 0.4157, 0.0516], ["Nd", 0.2553, 0.7423, 0.0212], ["O", 0.0454, 0.6167, 0.7096], ["O", 0.3873, 0.578, 0.0128], ["Nd", 0.6663, 0.191, 0.5062], ["O", 0.8562, 0.4791, 0.3794], ["O", 0.8153, 0.0046, 0.9023], ["O", 0.519, 0.9996, 0.304], ["O", 0.9536, 0.4169, 0.7274], ["O", 0.2432, 0.9434, 0.1495], ["O", 0.1531, 0.2499, 0.6027], ["Si", 0.2994, 0.4933, 0.0842], ["O", 0.2056, 0.9244, 0.933], ["O", 0.7949, 0.9814, 0.5], ["O", 0.0213, 0.9623, 0.0576], ["Nd", 0.471, 0.4573, 0.8774], ["Si", 0.7609, 0.8738, 0.9097], ["Nd", 0.2385, 0.5618, 0.6178], ["O", 0.4562, 0.2556, 0.9186], ["O", 0.5072, 0.879, 0.6643], ["O", 0.0311, 0.4541, 0.2389], ["O", 0.8881, 0.7761, 0.4943], ["Si", 0.5964, 0.1125, 0.2602]]}, "run_times": ["r²SCAN and HSE06 on the channel's crystal in our DFT code (8 atoms): 8 s on 16 vCPUs (Intel Xeon).", "melt, quench and vibrations of the glass with PET-MAD, 6 runs (100 atoms): 1,886 to 2,344 s each on 4 vCPUs (AMD EPYC).", "r²SCAN relaxation of the glass in our DFT code, 6 runs (100 atoms): 106 to 655 s each on 16 vCPUs (AMD EPYC, Intel Xeon).", "levels of the glass in our DFT code, once with HSE06 and twice with dielectric-dependent PBE0, 6 runs (100 atoms): 160 to 350 s each on 16 vCPUs (AMD EPYC, Intel Xeon).", "melt and quench of the insulator on the channel with PET-MAD, 10 runs (280 atoms): 775 to 2,357 s each on 16 vCPUs (AMD EPYC, Intel Xeon).", "r²SCAN relaxation of the stack in our DFT code, 10 runs (376 atoms): 218 to 390 s each on 16 vCPUs (AMD EPYC, Intel Xeon)."]}